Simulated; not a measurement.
{"formula": "Mn2V3Sb(PO4)6", "space_group": "P1", "property": "refractive index and optical absorption", "method": {"name": "r²SCAN+U by independent particles, moved to HSE06's gap, without excitons, local fields, phonons or spin–orbit coupling", "program": "dft", "known_error": "We have no test on magnets, and in our tests on 54 other crystals with direct gaps over 1.2 eV, it missed the refractive index measured below the gap by 3% on average."}, "notes": ["The onsets share the error of HSE06's gap. In our tests on 44 magnetic insulators of 3d metals, HSE06 missed the measured gap, mostly an edge of absorption, by 0.7 eV on average, and was usually too wide.", "Coordinates of k are in the reciprocal axes of the conventional cell.", "The remaining notes are on the crystal's structure and ground state.", "In our tests on oxides, the gap in r²SCAN with a U missed measured ones by 0.5 eV on average, and was about as often too wide as too narrow.", "r²SCAN+U can choose the wrong magnetic order, or give one to a crystal that really has none.", "With a U, an order of the d orbitals can distort a crystal far more than it really does."], "caution": "Some of these results are doubtful; see the notes after them.", "structure": {"cell": {"a": 8.571, "b": 8.586, "c": 8.588, "alpha": 60.04, "beta": 60.19, "gamma": 89.8}, "sites": [["Mn", "1a", 0, 0, 0], ["Mn", "1a", 0.483, 0.4916, 0.0143], ["V", "1a", 0.071, 0.3556, 0.2843], ["V", "1a", 0.4285, 0.1399, 0.7161], ["V", "1a", 0.5761, 0.8577, 0.2842], ["Sb", "1a", 0.9311, 0.642, 0.713], ["P", "1a", 0.2532, 0.0406, 0.2043], ["P", "1a", 0.254, 0.4547, 0.5008], ["P", "1a", 0.2571, 0.7538, 0.7874], ["P", "1a", 0.7513, 0.5392, 0.4979], ["P", "1a", 0.752, 0.9597, 0.7907], ["P", "1a", 0.7537, 0.2492, 0.2076], ["O", "1a", 0.064, 0.4869, 0.6286], ["O", "1a", 0.0671, 0.8802, 0.4269], ["O", "1a", 0.0688, 0.6922, 0.8143], ["O", "1a", 0.2295, 0.0535, 0.0336], ["O", "1a", 0.2344, 0.2609, 0.6805], ["O", "1a", 0.2341, 0.9126, 0.8235], ["O", "1a", 0.2613, 0.2303, 0.1825], ["O", "1a", 0.2616, 0.4395, 0.3259], ["O", "1a", 0.2689, 0.5877, 0.9652], ["O", "1a", 0.4244, 0.6132, 0.3891], ["O", "1a", 0.429, 0.9986, 0.187], ["O", "1a", 0.4302, 0.8172, 0.5678], ["O", "1a", 0.5678, 0.9864, 0.8176], ["O", "1a", 0.5705, 0.3806, 0.6291], ["O", "1a", 0.5739, 0.1991, 0.4154], ["O", "1a", 0.7393, 0.5602, 0.6782], ["O", "1a", 0.7387, 0.7585, 0.8225], ["O", "1a", 0.7396, 0.4179, 0.0197], ["O", "1a", 0.7637, 0.7349, 0.3272], ["O", "1a", 0.7658, 0.9351, 0.9731], ["O", "1a", 0.7717, 0.0926, 0.1679], ["O", "1a", 0.9293, 0.1105, 0.5743], ["O", "1a", 0.933, 0.5041, 0.381], ["O", "1a", 0.9357, 0.3197, 0.1752]], "relaxed_in": "r²SCAN+U (U = 1.7 eV on Mn and 1 eV on V)", "starting_structure": "a calculated one from the Materials Project"}, "values": {"refractive_index_at_long_wavelengths": 1.7, "electronic_permittivity": 2.89, "refractive_index_at_589_nm": 1.72, "refractive_index_at_589_nm_by_polarisation": {"at 24° from b": 1.71, "at 55° from c": 1.71, "at 23° from a": 1.75}, "birefringence_at_long_wavelengths": 0.039, "birefringence_at_589_nm": 0.04, "abbe_number": 41, "onset_of_direct_absorption_at_1_per_μm_eV": 3.27, "onset_above_band_gap_eV": 0.06, "onset_of_direct_absorption_at_10_per_μm_eV": 5.52, "direct_absorption_at_589_nm_per_μm": 0, "efficiency_of_an_ideal_solar_cell_0.5_μm_thick_by_direct_absorption_percent": 1.0}, "ground_state": {"method": "r²SCAN+U", "program": "dft", "energy_above_hull_meV_per_atom": 15, "magnetic_order": "ferrimagnetic", "kind_of_order_is_decided_in_this_method": false}, "notes_on_the_results": {"notes": ["Every transition is moved up by 1.65 eV, which makes the least direct gap 3.26 eV, as in HSE06. The band gap in HSE06 is 3.21 eV, and without phonons nothing is absorbed between the two.", "The transition across r²SCAN+U's least direct gap, at a point near k = (0.07, 0.29, 0.6), is forbidden or nearly so: its Kane energy 2|p|²/m is under 0.01 eV. No transition at that point up to 3.0 eV higher has a mean Kane energy of 1 eV.", "Some polarisation reaches 1 per μm at 3.26 eV, but from 3.71 to 3.91 eV none does, and only at 4.11 eV do they all. The first polarisation lies at 35° from b and the last at 15° from b, 43° apart. In between, the strongest absorption falls back to 0.07 per μm, at 3.75 eV.", "Up to 10 eV, the mean ε₂, smoothed by 0.1 eV, has peaks of 0.15 at 4.2 eV, 1.0 at 5.7 eV and 1.7 at 7.9 eV.", "The shift exceeds the gap that it corrects, so the strength of the absorption near the edge is uncertain. Where that absorption is strong, the index is uncertain too, even at long wavelengths. In a magnet one shift for all transitions is crude, and those within an ion's own shell, which colour many such crystals, are missing. If p, d or f levels of Sb form a band edge, spin–orbit coupling mixes them, which can brighten a weak or forbidden transition, though not one that parity forbids, and can shrink the spread between polarisations.", "A weaker band lies below the main absorption, and the onset at 1 per μm may be either's.", "The remaining notes are on the crystal's structure and ground state.", "The crystal's structure is within 0.1 Å of space group R3.", "The crystal's relaxation began in space group R3 with 36 atoms in the primitive cell, and didn't keep that symmetry.", "The magnetic order is undecided, since the lowest states are too close to rank with confidence."]}, "run_times": {"this_property": ["HSE06 single point with band energies (36 atoms, 3×3×3 k-mesh, bands at 9 k-points, spin-polarised): 3.6 min on 32 vCPUs (AMD EPYC).", "r²SCAN+U single point with independent-particle optics (36 atoms, 90 k-points, 255 bands, k·p interpolation between the k-points, spin-polarised): 5.5 min on 16 vCPUs (AMD EPYC).", "r²SCAN+U single point with independent-particle optics (36 atoms, 90 k-points, 1 k-point for the optics, 75 empty bands, spin-polarised): 6.5 min on 16 vCPUs (AMD EPYC).", "Together these used 5.1 vCPU-hours."]}}